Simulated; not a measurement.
{"formula": "YCoGa4", "space_group": "Pmma", "property": "optical response and colour of a metal", "method": {"name": "r²SCAN", "program": "dft", "known_error": "In our tests on 21 metals, its reflectance near 633 nm missed the measured one by 4 percentage points in the median, but by 19 to 28 in copper, TiN and AuAl₂, and in an earlier test by 38 in VN."}, "notes": ["The spectrum is that of independent particles, without local fields or spin–orbit coupling. The free electrons' damping isn't calculated, but taken as 0.1 eV. The transitions between bands are smeared by 0.1 eV, and their lifetimes, which would smooth peaks and dips, are left out.", "A reflectance is a flat surface's at normal incidence, and the colour is that of its mirror reflection in daylight. They and ε are means over polarisations. The film is free-standing and has that mean ε, and the sunlight is AM1.5G. The sphere is far smaller than the wavelength, and a value for a range is a mean over photon energy.", "The lowest plasmon is taken as the first energy at which ε₁ rises through zero with an ε₂ under 2, or under 5 if that zero is sharp. The strongest peak of energy loss can lie far higher. Over 8 eV ε₁ often grazes zero, so the plasmon can be many eV wide, and another zero could have counted. Its energy hasn't been tested against measurement.", "The remaining notes are on the crystal's structure and ground state.", "r²SCAN puts the magnetic metals Cr, Fe and Co too low in energy beside many of their compounds, so one that has been made can seem unstable, most of all where that element is among its competing phases."], "caution": "The crystal's structure or ground state is in some doubt; see the notes after the results.", "values": {"unscreened_plasma_energy_of_free_electrons_eV": 2.44, "least_unscreened_plasma_energy_over_polarisations_eV": 2.33, "polarisation_of_plasmon_and_onset": "along a", "lowest_plasmon_eV": 14.58, "interband_onset_eV": null, "reflectance_percent": {"450 nm": 57, "550 nm": 56, "633 nm": 56, "650 nm": 57}, "permittivity_at_633_nm": {"ε1": 4.8, "ε2": 28}, "interband_ε2": {"0.5 eV": 22, "0.75 eV": 24, "1 eV": 28, "1.25 eV": 37, "1.5 eV": 44, "2 eV": 28, "3 eV": 21, "5 eV": 10}, "colour_CIELAB": {"L*": 80, "a*": 1, "b*": 0, "C*": 1}, "sunlight_absorbed_by_an_opaque_piece_percent": 42, "daylight_through_a_10_nm_film_percent": 16, "width_of_hyperbolic_range_eV": 0.0, "absorption_of_a_small_sphere_in_water_um2_per_um3": {"400 to 700 nm": 9.9, "700 to 1350 nm": 2.7}, "mean_interband_ε2_from_800_to_2500_nm": 31}, "structure": {"cell": {"a": 7.533, "b": 3.957, "c": 6.667}, "sites": [["Y", "2e", 0.25, 0, 0.3768], ["Co", "2e", 0.25, 0, 0.8087], ["Ga", "2a", 0, 0, 0], ["Ga", "2f", 0.25, 0.5, 0.0471], ["Ga", "4j", 0.0703, 0.5, 0.6837]], "relaxed_in": "r²SCAN", "starting_structure": "a calculated one from the Alexandria database"}, "ground_state": {"method": "r²SCAN", "program": "dft", "energy_above_hull_meV_per_atom": 34, "magnetic_order": "none"}, "notes_on_the_results": {"notes": ["The free electrons' plasma energy is 2.44 eV (2.6 along a, 2.4 along b and 2.3 along c). The plasmon is given for light polarised along a, where the crystal conducts best. That polarisation's ε₁ first rises through zero at 0.36 eV, but with an ε₂ of 44 that is too damped to count as a plasmon. The lowest zero that is sharp, or has little loss, is the plasmon at 14.58 eV.", "Up to 8 eV, the mean ε₂ of the transitions between bands has a local peak of 45 at 1.4 eV. For light polarised along a, the ε₂ of the transitions between bands is already over 1 at 0.3 eV, the lowest energy that is looked at, so no onset is given. A clear window, in which it stays under 1 just above the plasmon, is looked for only where the plasmon lies under 5 eV.", "At 633 nm, depending on the polarisation, it reflects 57% along a, 51% along b and 60% along c, a contrast of 10 points by the unrounded values.", "The absorption of a small sphere of it in water has no strong, clear peak between 0.5 and 5 eV, but rises to 48 μm² per μm³ by 5 eV. The sphere's plasmon needs ε₁ near −3.5 and a small ε₂.", "From 2.25 eV to 3.16 eV, ε₁ is negative for one polarisation and positive for another, and that is the widest of several such stretches. But to count as hyperbolic it has to be larger in size than ε₂ in both, and no such range is 0.05 eV wide. Within that stretch it comes nearest at 2.78 eV, where ε is 0.59 + 23i along a, 5.8 + 24i along b and −5.6 + 24i along c.", "The remaining notes are on the crystal's structure and ground state.", "Another structure of this formula, one built by analogy with a form of SmCoGa₄, in space group Cmcm, lies 16 meV per atom below the crystal."]}, "run_times": {"this_property": ["r²SCAN single point with independent-particle optics (12 atoms, 320 k-points, 160-point k-mesh for the optics, 161 bands, k·p interpolation between the k-points): 2.9 min on 4 vCPUs (Intel Xeon)."]}}